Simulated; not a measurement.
{"formula": "Y3Fe5O12", "space_group": "Ia-3d", "property": "sound speeds, the Debye temperature, and rough estimates of the thermal conductivity", "method": {"name": "Christoffel's equation for sound, starting from the crystal as relaxed in rVV10", "program": "VASP 6.6.1", "in_general": "The elastic constants, from strained cells in the ground state's own method, give the speeds and the Debye temperature. Cahill's model gives the conductivity of a glass, and Slack's formula a rough one for the crystal, with no scattering calculated and the anharmonicity guessed from Poisson's ratio. In our test on 51 measured crystals, with r²SCAN's elastic constants, Slack's was typically off by a factor of 2.6, either way. The ground state's own program gives the stresses. Our own scripts fit the elastic constants to them, and apply the published formulas."}, "caution": "Some of these results are doubtful; see the notes after them.", "structure": {"cell": {"a": 12.438}, "sites": [["Y", "24c", 0.125, 0, 0.25], ["Fe", "16a", 0, 0, 0], ["Fe", "24d", 0.375, 0, 0.25], ["O", "96h", 0.0274, 0.0572, 0.6503]], "relaxed_in": "rVV10", "starting_structure": "a measured one from the Crystallography Open Database"}, "values": {"longitudinal_sound_speed_of_a_polycrystal_in_km/s": null, "shear_sound_speed_of_a_polycrystal_in_km/s": null, "Debye_mean_of_the_sound_speeds_in_km/s": null, "highest_sound_speed_in_any_direction_in_km/s": null, "lowest_sound_speed_in_any_direction_in_km/s": null, "acoustic_impedance_of_a_polycrystal_in_MRayl": null, "Debye_temperature_from_the_elastic_constants_in_K": null, "least_lattice_thermal_conductivity_at_300_K_by_Cahill's_model_in_W/(m_K)": null, "lattice_thermal_conductivity_at_300_K_by_Slack's_formula_in_W/(m_K)": null}, "notes_on_the_results": {"notes": ["Sound, from the elastic constants by VASP's rVV10: not settled, since a strained cell's calculation failed."]}, "run_times": {"this_calculation": ["The learned potential PET-OMat, finite-difference Hessian to precondition DFT's relaxation, 2 runs (80 atoms): 17 to 18 s each on 4 vCPUs (AMD EPYC).", "VASP, rVV10 relaxation in a fixed cell for the elastic constants, unfinished (80 atoms, 4×4×4 k-mesh, spin-polarised): 5.0 h on 32 vCPUs (Intel Xeon).", "Together these used 160 vCPU-hours."]}}